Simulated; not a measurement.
{"formula": "Sc5CS5", "space_group": "C2/m", "property": "orbital make-up of the electronic states", "method": {"name": "r²SCAN, with Löwdin's projections of the states", "program": "our DFT code", "known_error": "In our tests on 61 crystals, our DFT code and VASP agreed within 0.05 eV on a centre and 1 point on a share nine times in ten, but another choice of orbitals often changes a share by 10 to 60% of itself, and typically moves a centre by 0.1 eV, or by 0.3 for an early metal's d and 0.7 for a metal's p."}, "notes": ["Our DFT code projects the states on free atoms' orbitals, made orthogonal by Löwdin's method, and our own script averages over energy, so counts and shares are approximate.", "A shell's centre is the mean energy of the middle 80% of its filled states, over all its element's atoms, and its marks are the means around their 10% and 90% points. Its count includes its share of the bonds, so a formally empty shell has one too.", "Energies are from the Fermi level, and states are counted down to −17 eV. A shell may have gaps between its marks, so its centre is a mean and needn't be a level. Weight in a distant band can pull a mark far out, and the centre too.", "Densities of states are of both spins, and are converged to about 5%, except beside narrow peaks and in dips. Those at the Fermi level are averaged over about 0.1 eV, so beside a steep edge they take in its tail.", "The rest of the states lies in shells that aren't named, such as most elements' outer s, or in no orbital, as between the atoms. Most metals' empty p shells aren't projected on, so their neighbours' counts and shares take in part of that weight.", "The d shell of Sc is wide enough to take in part of the neighbours' states, so its weight in the filled states and at the Fermi level can be too high."], "values": {"filled_shells": {"Sc 3d": {"electrons_per_atom": 1.7, "centre_eV": null, "lower_mark_eV": null, "upper_mark_eV": -1.2}, "C 2p": {"electrons_per_atom": 3.5, "centre_eV": -2.39, "lower_mark_eV": -3.8, "upper_mark_eV": -1.9}, "S 3p": {"electrons_per_atom": 4.8, "centre_eV": -4.32, "lower_mark_eV": -5.8, "upper_mark_eV": -2.6}}, "states_at_the_fermi_level_per_eV_per_atom": 0.21, "mean_states_per_eV_per_atom_in_ranges_from_the_fermi_level": {"−1.5 to 0 eV": 0.062, "−0.3 to 0 eV": 0.18, "0 to 0.3 eV": 0.27, "0 to 1.5 eV": 0.42}, "shares_at_the_fermi_level_percent": {"Sc 3d": 87, "S 3p": 6, "C 2p": 2, "the rest": 5}, "states_at_the_fermi_level_per_eV_per_atom_of_its_element": {"Sc 3d": 0.4, "C 2p": 0.046, "S 3p": 0.03}}, "structure": {"cell": {"a": 11.468, "b": 5.114, "c": 7.176, "beta": 108.65}, "sites": [["Sc", "2a", 0, 0, 0], ["Sc", "4i", 0.3482, 0, 0.6912], ["Sc", "4i", 0.3513, 0, 0.1582], ["C", "2b", 0, 0.5, 0], ["S", "2d", 0, 0.5, 0.5], ["S", "4i", 0.1679, 0, 0.834], ["S", "4i", 0.1748, 0, 0.3309]], "relaxed_in": "r²SCAN", "starting_structure": "a calculated one from the Alexandria database"}, "ground_state": {"method": "r²SCAN", "program": "our DFT code", "energy_above_hull_meV_per_atom": 27, "magnetic_order": "none"}, "notes_on_the_results": {"notes": ["Part of Sc 3d lies far down, among the s bands, which pull its lower mark down to −9.9 eV, and can pull its centre too, which comes out at −3.90 eV, so neither is given as a value.", "Within 1.5 eV of the Fermi level the density of states, per eV and atom and averaged over about 0.1 eV, is highest (0.96) at the upper end of that range. Unaveraged, it is under 0.002, as in a gap or a very light band, from about −1.43 to −0.78 eV.", "The remaining notes are on the crystal's structure and ground state.", "The ground state's Fermi level lies about 0.8 eV above a gap of about 0.6 eV, with 1 electron between them for every 11 atoms."]}, "run_times": {"this_property": ["Our DFT code, r²SCAN single point with density of states (11 atoms, 384 k-points, 1,960-point k-mesh for the density of states): 42 s on 16 vCPUs (AMD EPYC)."]}}